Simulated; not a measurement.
{"formula": "Ac2MnInO6", "space_group": "C2/m", "property": "refractive index and optical absorption", "method": {"name": "r²SCAN+U by independent particles, moved to HSE06's gap, without excitons, local fields, phonons or spin–orbit coupling", "program": "dft", "known_error": "We have no test on magnets, and in our tests on 54 other crystals with direct gaps over 1.2 eV, it missed the refractive index measured below the gap by 3% on average."}, "notes": ["In a magnet one shift for all transitions is crude, and those within an ion's own shell, which colour many such crystals, are missing.", "The onsets share the error of HSE06's gap. In our tests on 44 magnetic insulators of 3d metals, HSE06 missed the measured gap, mostly an edge of absorption, by 0.7 eV on average, and was usually too wide.", "Coordinates of k are in the reciprocal axes of the conventional cell.", "The remaining notes are on the crystal's structure and ground state.", "In our tests on oxides, the gap in r²SCAN with a U missed measured ones by 0.5 eV on average, and was about as often too wide as too narrow.", "r²SCAN+U can choose the wrong magnetic order, or give one to a crystal that really has none."], "caution": "Some of these results are doubtful; see the notes after them.", "values": {"refractive_index_at_long_wavelengths": 2.11, "electronic_permittivity": 4.45, "refractive_index_at_589_nm": 2.18, "refractive_index_at_589_nm_by_polarisation": {"at 55° from a": 2.13, "along b": 2.18, "at 22° from c": 2.24}, "birefringence_at_long_wavelengths": 0.103, "birefringence_at_589_nm": 0.11, "abbe_number": null, "onset_of_direct_absorption_at_1_per_μm_eV": 2.91, "onset_above_band_gap_eV": 0.59, "onset_of_direct_absorption_at_10_per_μm_eV": 3.01, "direct_absorption_at_589_nm_per_μm": 0, "efficiency_of_an_ideal_solar_cell_0.5_μm_thick_by_direct_absorption_percent": 4.1}, "structure": {"cell": {"a": 10.086, "b": 5.643, "c": 5.76, "beta": 122.67}, "sites": [["Mn", "2a", 0, 0, 0], ["In", "2d", 0, 0.5, 0.5], ["Ac", "4i", 0.2546, 0, 0.765], ["O", "4i", 0.256, 0, 0.3387], ["O", "8j", 0.0476, 0.2398, 0.8142]], "relaxed_in": "r²SCAN+U (U = 1.7 eV on Mn)", "starting_structure": "a calculated one from the Alexandria database"}, "ground_state": {"method": "r²SCAN+U", "program": "dft", "energy_above_hull_meV_per_atom": 37, "magnetic_order": "ferromagnetic"}, "notes_on_the_results": {"notes": ["Every transition is moved up by 1.36 eV, which makes the least direct gap 2.91 eV, as in HSE06. The band gap in HSE06 is 2.31 eV, and without phonons nothing is absorbed between the two.", "The transition across r²SCAN+U's least direct gap, at a point near k = (1, 0.47, −0.5), is weak: its Kane energy 2|p|²/m is 0.50 eV, as a mean over polarisations. No transition at that point up to 3.0 eV higher has a mean Kane energy of 1 eV.", "Some polarisation reaches 1 per μm at 2.91 eV, and at 3.01 eV all of them do, a spread of 0.10 eV. The first polarisation lies perpendicular to the bc plane and the last along b, 90° apart.", "Up to 10 eV, the mean ε₂, smoothed by 0.1 eV, has peaks of 1.6 at 3.1 eV, 2.4 at 4.8 eV, 4.2 at 7.2 eV and 5.9 at 9.3 eV.", "The mean index rises by 0.0822 from 656 to 486 nm, for an Abbe number of 14.4, which doesn't count, since with phonons the crystal would absorb some of that light across its indirect gap.", "Sunlight (AM1.5G) offers 8.7 mA/cm² above the band gap of 2.31 eV, of which a film 500 nm thick on a mirror, with no reflection at its front, absorbs 2.3 by direct transitions. With only the radiative loss of a perfect absorber with that gap, a film's efficiency would be 4.1%. With so indirect a gap a real film also absorbs with a phonon's help, as silicon does, and could be far more efficient.", "The remaining notes are on the crystal's structure and ground state.", "The gap depends on the magnetic order: on the k-points of the final runs in r²SCAN+U, an order with opposed spins at +1.4 meV per Mn has a gap about 0.4 eV wider than the given order's."]}, "run_times": {"this_property": ["HSE06 single point with band energies (10 atoms, 48 k-points, bands at 6 k-points, spin-polarised): 47 s on 16 vCPUs (Intel Xeon).", "r²SCAN+U single point with independent-particle optics, 2 runs (10 atoms, 384 k-points, spin-polarised): 47 s (1 k-point for the optics, 44 empty bands) and 9.8 min (60 empty bands, k·p interpolation between the k-points) on 16 vCPUs (Intel Xeon).", "Together these used 3.0 vCPU-hours."]}}